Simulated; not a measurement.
{"formula": "CaCu3Mn3RuO12", "space_group": "R-3", "property": "electric field gradients and quadrupole couplings", "method": {"name": "r²SCAN+U (U = 3 eV on Cu and 1.7 eV on Mn)", "program": "dft", "known_error": "In our tests on 74 crystals, none a known magnet or with a U, 83 quadrupole couplings lay typically 10% from the measured ones, but small ones can be far off, and in four salts with nearly degenerate d orbitals Fe's Mössbauer splittings were mostly 1.6 to 3 times too large."}, "notes": ["The gradients are for atoms at rest. Vzz is the tensor's principal value of largest size. A coupling is the size of eQVzz/h, for the isotope's tabulated quadrupole moment Q (Stone, IAEA, INDC(NDS)-0833, 2021). A site's number counts its element's sites in the structure's order.", "The gradients are those of the magnetic state, whose order, uneven filling of the orbitals or slight distortion can give a site a gradient or an asymmetry that the structure's symmetry forbids. Where it makes a site's atoms differ, the largest is given. An NQR line leaves out the hyperfine field of that order, which would split it.", "The remaining notes are on the crystal's structure and ground state.", "r²SCAN+U can choose the wrong magnetic order, or give one to a crystal that really has none."], "caution": "Some of these results are doubtful; see the notes after them.", "structure": {"cell": {"a": 10.331, "c": 6.317}, "sites": [["Ca", "3a", 0, 0, 0], ["Cu", "9e", 0.5, 0, 0], ["Mn", "9d", 0.5, 0, 0.5], ["Ru", "3b", 0, 0, 0.5], ["O", "18f", 0.0189, 0.1617, 0.6801], ["O", "18f", 0.0412, 0.2622, 0.082]], "relaxed_in": "r²SCAN+U (U = 3 eV on Cu and 1.7 eV on Mn)", "starting_structure": "a calculated one from the Materials Project"}, "values": {"sites": {"Ca": {"Vzz_1e21_V_per_m2": 0.75, "asymmetry": 0.0, "isotope": "43Ca", "quadrupole_coupling_size_MHz": 0.742, "highest_NQR_line_MHz": 0.159}, "Cu": {"Vzz_1e21_V_per_m2": -9.35, "asymmetry": 0.18, "Vzz_axis": "at 89° to its shortest bond (to O)", "isotope": "63Cu", "quadrupole_coupling_size_MHz": 49.8, "highest_NQR_line_MHz": 25.0}, "Mn": {"Vzz_1e21_V_per_m2": 3.52, "asymmetry": 0.34, "isotope": "55Mn", "quadrupole_coupling_size_MHz": 28.1, "highest_NQR_line_MHz": 8.25}, "Ru": {"Vzz_1e21_V_per_m2": null}, "O1": {"Vzz_1e21_V_per_m2": -8.59, "asymmetry": 0.65, "isotope": "17O", "quadrupole_coupling_size_MHz": 5.31, "highest_NQR_line_MHz": 1.49}, "O2": {"Vzz_1e21_V_per_m2": -9.19, "asymmetry": 0.67, "isotope": "17O", "quadrupole_coupling_size_MHz": 5.69, "highest_NQR_line_MHz": 1.59}}}, "ground_state": {"method": "r²SCAN+U", "program": "dft", "energy_above_hull_meV_per_atom": 15, "magnetic_order": "ferrimagnetic"}, "notes_on_the_results": {"notes": ["In 10²¹ V/m², Vzz comes out as −0.1 (asymmetry 0.00) at Ru. That isn't given as a value, since it changes much with the k-points.", "By Löwdin's projections, Cu's d orbitals hold 9.29 electrons, and dxy + dx²−y² − (dxz + dyz)/2 − dz² is −0.61, with z along the axis of Vzz. These counts move charge from anions to cations, so they compare only between sites with like neighbours, and to about 0.03 electron. A positive imbalance makes Vzz more positive, but uneven p orbitals, which aren't counted, often outweigh it.", "At Ca, Mn, O1 and O2, a coarser mesh of k-points may change the gradient by up to a quarter, or by 0.04 × 10²¹ V/m² where it is small.", "The remaining notes are on the crystal's structure and ground state.", "The electrons with a U may settle in several states, and this is the lowest that a search found in this cell.", "The crystal comes out as a metal with its U, which suits insulators: a U favours moments, and an order of charges or orbitals that would open a gap can be missed.", "The ground state leaves out spin–orbit coupling, which is strong on Ru, and can change or remove the moments, and with them the order and any gap."]}, "run_times": {"this_property": ["r²SCAN+U single point with electric field gradients, 2 runs (20 atoms, spin-polarised): 58 s (8×8×8 k-mesh) and 1.7 min (10×10×10 k-mesh) on 16 vCPUs (AMD EPYC).", "r²SCAN+U single point (20 atoms, 8×8×8 k-mesh, spin-polarised): 70 s on 16 vCPUs (AMD EPYC).", "Together these used 61 vCPU-minutes."]}}